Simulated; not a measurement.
{"formula": "CaCrNpO6", "space_group": "P-31c", "property": "electric field gradients and quadrupole couplings", "method": {"name": "r²SCAN+U (U = 1 eV on Cr and 1 eV on Np)", "program": "dft", "known_error": "In our tests on 74 crystals, none a known magnet or with a U, 83 quadrupole couplings lay typically 10% from the measured ones, but small ones can be far off, and in four salts with nearly degenerate d orbitals Fe's Mössbauer splittings were mostly 1.6 to 3 times too large."}, "notes": ["The gradients are for atoms at rest. Vzz is the tensor's principal value of largest size. A coupling is the size of eQVzz/h, for the isotope's tabulated quadrupole moment Q (Stone, IAEA, INDC(NDS)-0833, 2021).", "Spin–orbit coupling is left out, which can move the gradients at and beside Np. In our tests it moved some heavy elements' by next to nothing, and Bi's in Bi₂Se₃ by over half.", "The gradients are those of the magnetic state, whose order, uneven filling of the orbitals or slight distortion can give a site a gradient or an asymmetry that the structure's symmetry forbids. Where it makes a site's atoms differ, the largest is given. An NQR line leaves out the hyperfine field of that order, which would split it.", "The remaining notes are on the crystal's structure and ground state.", "The ground state's two gaps alone don't show whether spin–orbit coupling has inverted the bands.", "In our tests on oxides, the gap in r²SCAN with a U missed measured ones by 0.5 eV on average, and was about as often too wide as too narrow.", "With spin–orbit coupling a gap in r²SCAN+U is usually too narrow, unless the bands are inverted, so it needn't be nearer the real one than the gap without.", "r²SCAN+U can choose the wrong magnetic order, or give one to a crystal that really has none."], "caution": "Some of these results are doubtful; see the notes after them.", "values": {"sites": {"Ca": {"Vzz_1e21_V_per_m2": -0.8, "asymmetry": 0.0, "isotope": "43Ca", "quadrupole_coupling_size_MHz": 0.787, "highest_NQR_line_MHz": 0.169}, "Cr": {"Vzz_1e21_V_per_m2": -0.031, "asymmetry": 0.0, "isotope": "53Cr", "quadrupole_coupling_size_MHz": 0.112, "highest_NQR_line_MHz": 0.056}, "Np": {"Vzz_1e21_V_per_m2": null}, "O": {"Vzz_1e21_V_per_m2": -3.65, "asymmetry": 0.86, "Vzz_axis": "at 88° to its shortest bond (to Cr)", "isotope": "17O", "quadrupole_coupling_size_MHz": 2.26, "highest_NQR_line_MHz": 0.611}}}, "structure": {"cell": {"a": 5.283, "c": 9.926}, "sites": [["Ca", "2b", 0, 0, 0], ["Cr", "2c", "1/3", "2/3", 0.25], ["Np", "2d", "2/3", "1/3", 0.25], ["O", "12i", 0.0052, 0.3636, 0.143]], "relaxed_in": "r²SCAN+U (U = 1 eV on Cr and 1 eV on Np)", "starting_structure": "a calculated one from the Alexandria database"}, "ground_state": {"method": "r²SCAN+U", "program": "dft", "energy_above_hull_meV_per_atom": 148, "magnetic_order": "ferromagnetic", "kind_of_order_is_decided_in_this_method": false}, "notes_on_the_results": {"notes": ["In 10²¹ V/m², Vzz comes out as +33.5 (asymmetry 0.00) at Np. That isn't given as a value, since the f shell may be partly filled, and this calculation can't be relied on for which of its orbitals are filled.", "By Löwdin's projections, O's p orbital along the axis of Vzz holds 1.65 electrons, and the two across it 1.56 each on average. These counts move charge from anions to cations, so they compare only between sites with like neighbours, and to about 0.03 electron. In our tests an imbalance of under 0.2 electron followed the gradient poorly.", "Where the asymmetry is near 1, Vzz's sign and axis say little.", "The remaining notes are on the crystal's structure and ground state.", "The magnetic order is undecided, since the lowest states are too close to rank with confidence.", "The gap depends on the order: in r²SCAN+U and on the same k-points, another state, with opposed spins and no net moment, has a gap that is 0.06 eV wider.", "The electrons with a U may settle in several states, and this is the lowest that a search found in this cell."]}, "run_times": {"this_property": ["r²SCAN+U single point with electric field gradients (18 atoms, 196 k-points, spin-polarised): 32 s on 16 vCPUs (Intel Xeon).", "r²SCAN+U single point (18 atoms, 196 k-points, spin-polarised): 25 s on 16 vCPUs (Intel Xeon).", "Together these used 15 vCPU-minutes."]}}